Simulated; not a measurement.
{"formula": "CdCo2Br6", "space_group": "C2/m", "property": "refractive index and optical absorption", "method": {"name": "r²SCAN+U+rVV10 by independent particles, moved to HSE06's gap, without excitons, local fields, phonons or spin–orbit coupling", "program": "dft", "known_error": "We have no test on magnets, and in our tests on 54 other crystals with direct gaps over 1.2 eV, it missed the refractive index measured below the gap by 3% on average."}, "notes": ["In a magnet one shift for all transitions is crude, and those within an ion's own shell, which colour many such crystals, are missing. Its magnetic order, with its orbitals, has less symmetry than the given structure, and so adds to any difference between polarisations. Domains, or warmth, would average that part out. Local fields would lower the index and the absorption most for light polarised perpendicular to its layers. In our tests on four layered semiconductors, that index less the one within the layers was 0.2 to 0.6 too high, so a large birefringence may be half the real one, and a small one many times too small or of the wrong sign.", "The onsets share the error of HSE06's gap. In our tests on 44 magnetic insulators of 3d metals, HSE06 missed the measured gap, mostly an edge of absorption, by 0.7 eV on average, and was usually too wide.", "The remaining notes are on the crystal's structure and ground state.", "In our tests on five chlorides and bromides, the gap in r²SCAN with a U was up to 1.5 eV too narrow.", "r²SCAN+U+rVV10 can choose the wrong magnetic order, or give one to a crystal that really has none."], "values": {"refractive_index_at_long_wavelengths": 1.91, "electronic_permittivity": 3.65, "refractive_index_at_589_nm": 1.97, "refractive_index_at_589_nm_by_polarisation": {"along b": 1.95, "at 6° from c": 1.97, "nearly perpendicular to the bc plane": 1.98}, "birefringence_at_long_wavelengths": 0.023, "birefringence_at_589_nm": 0.028, "abbe_number": 22, "onset_of_direct_absorption_at_1_per_μm_eV": 3.92, "onset_above_band_gap_eV": 0.19, "onset_of_direct_absorption_at_10_per_μm_eV": 4.07, "direct_absorption_at_589_nm_per_μm": 0, "efficiency_of_an_ideal_solar_cell_0.5_μm_thick_by_direct_absorption_percent": 0.1}, "structure": {"cell": {"a": 12.869, "b": 3.963, "c": 10.445, "beta": 96.79}, "sites": [["Cd", "2a", 0, 0, 0], ["Co", "4i", 0.288, 0, 0.2739], ["Br", "4i", 0.1006, 0, 0.2416], ["Br", "4i", 0.1509, 0, 0.6046], ["Br", "4i", 0.3628, 0, 0.0681]], "relaxed_in": "r²SCAN+U+rVV10 (U = 2.3 eV on Co)", "starting_structure": "a calculated one from the Alexandria database"}, "ground_state": {"method": "r²SCAN+U+rVV10", "program": "dft", "energy_above_hull_meV_per_atom": 74, "magnetic_order": "antiferromagnetic"}, "notes_on_the_results": {"notes": ["Every transition is moved up by 0.95 eV, which makes the least direct gap 3.75 eV, as in HSE06. That is also its band gap, to within 0.02 eV.", "The transition across r²SCAN+U+rVV10's least direct gap is weak: its Kane energy 2|p|²/m is 0.01 eV, as a mean over polarisations. The first transition at that point whose mean Kane energy is 1 eV or more lies 1.77 eV higher.", "The polarisations' onsets lie close together: their spread, from where one reaches 1 per μm to where all do, is 0.02 eV.", "Up to 11 eV, the mean ε₂, smoothed by 0.1 eV, has peaks of 1.7 at 4.4 eV, 2.2 at 5.9 eV, 3.5 at 7.3 eV and 4.5 at 9.7 eV."]}, "run_times": {"this_property": ["HSE06 single point with band energies (18 atoms, 18 k-points, bands at 8 k-points, spin-polarised): 35 s on 32 vCPUs (AMD EPYC).", "r²SCAN+U+rVV10 single point with independent-particle optics (18 atoms, 96 k-points, 209 bands, k·p interpolation between the k-points, spin-polarised): 1.9 min on 16 vCPUs (AMD EPYC).", "r²SCAN+U+rVV10 single point with independent-particle optics (18 atoms, 96 k-points, 1 k-point for the optics, 60 empty bands, spin-polarised): 93 s on 16 vCPUs (AMD EPYC).", "Together these used 75 vCPU-minutes."]}}